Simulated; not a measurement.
{"formula": "HfCo2Si2", "space_group": "I4/mmm", "property": "surface energy and work function", "of": {"face": "(0 0 1)", "terminations": ["Hf, with Si at 1.16 Å beneath it as cut", "Si, with 2 Co at 1.22 Å beneath it as cut"]}, "method": {"name": "r²SCAN on a slab", "program": "dft", "known_error": "In our r²SCAN tests, work functions were 0.2 eV too low on average and up to 0.7 (37 faces of 16 crystals), and five elements' mean surface energies within 21% of measurement; compounds' are untested."}, "notes": ["The slab has no spin, so any moment that Co would take up at the face is left out.", "The surface stress is rough: in our test on one face of a metal, it went from 0.8 to 1.9 N/m with the mesh and the thickness.", "The cut breaks 29.2 Hf–Co (3.02 Å), 29.2 Hf–Si (2.86 Å) and 7.3 Si–Si (2.33 Å) bonds per nm², for the two new faces together.", "The slab's two sides differ, so its energy and stress are their means, and any pair of numbers is in the order of the terminations.", "The slab is bare and stoichiometric. A learned potential (PET-OMat) chose its cut and starting positions, from which r²SCAN relaxed it, with its middle held. A reconstruction may have been missed, and no other thickness was tried.", "The values leave out spin–orbit coupling."], "values": {"mean_surface_energy_J_per_m2": 2.39, "work_function_eV": [3.04, 4.53], "mean_tensile_surface_stress_averaged_over_directions_N_per_m": -0.9, "outer_atoms_move_out_from_slab_middle_A": [{"Hf": -0.42}, {"Si": -0.1}]}, "structure": {"cell": {"a": 3.7, "c": 9.545}, "sites": [["Hf", "2a", 0, 0, 0], ["Co", "4d", 0, 0.5, 0.25], ["Si", "4e", 0, 0, 0.3782]], "relaxed_in": "r²SCAN", "starting_structure": "a calculated one from the Materials Project", "slab": {"atoms": 15, "thickness_A": 14.3, "surface_cell": {"a": 3.7, "b": 3.7, "gamma": 90.0}}}, "ground_state": {"method": "r²SCAN", "program": "dft", "energy_above_hull_meV_per_atom": 0, "magnetic_order": "none"}, "notes_on_the_results": {"notes": ["Another cut of this face gives 2.18 J/m²."]}, "run_times": {"this_property": ["The learned potential PET-OMat, first guess at the structure, which DFT may not use (5 atoms): 9 s on 4 vCPUs (AMD EPYC).", "The learned potential PET-OMat, screening and relaxations of candidate slabs, 3 runs (at most 112 atoms): from 35 s (1 face) to 97 s (13 faces) on 16 vCPUs, summing to 2.9 min.", "r²SCAN relaxation in a fixed cell, 5 runs (cell with vacuum): from 14 s (15 atoms, 100 k-points, 4 steps) to 99 s (50 atoms, 40 k-points, 5 steps) on 16 vCPUs, summing to 4.3 min.", "r²SCAN single point, 4 runs: from 27 s (5 atoms, 3,150 k-points) to 71 s (5 atoms, 3,240 k-points) on 4 vCPUs (AMD EPYC), summing to 3.0 min.", "r²SCAN single point, 6 runs: from 23 s (10 atoms, 1,710 k-points) to 99 s (50 atoms, 90 k-points, cell with vacuum) on 16 vCPUs (AMD EPYC), summing to 5.2 min.", "Together these used 3.5 vCPU-hours.", "These runs were for 5 cuts of its faces together."]}}